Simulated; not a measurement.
{"formula": "Cs2RbCeF6", "space_group": "P2_1/c", "property": "effective masses", "method": {"name": "r²SCAN+U without spin–orbit coupling or phonons, as the bare bands' conductivity masses, averaged over each edge's carriers at 300 K", "program": "The DFT code and BoltzTraP2 26.3.1"}, "notes": ["A carrier's mass is the harmonic mean over directions.", "The distance to the next band is the least at one k-point, among the states within 0.1 eV of the edge.", "A density-of-states mass is that of one band with both spins which would hold as many carriers.", "The moments are held in their order, which a real crystal may have lost at 300 K. Another order, even of nearly the same energy, can halve or double a heavy mass.", "Values are capped at 50 mₑ. A heavier mass is only rough, and the interpolation's noise can make it far too light.", "These masses can depend strongly on the U, and with the same U two codes differed by a quarter in one of our tests. Real carriers in such a crystal may hop as small polarons, which are left out.", "The remaining notes are on the crystal's structure and ground state.", "In our tests on UO₂, CeO₂ and CeF₃, the gap in r²SCAN+U was about 1 to 3 eV too narrow (against the measured gaps in Chen and Kaltsoyannis, J. Phys. Chem. C 126, 11426, 2022; Lukens et al., Chemical Science, 2023; and Itoh et al., Journal of Luminescence, 2009).", "r²SCAN+U can choose the wrong magnetic order, or give one to a crystal that really has none."], "caution": "Some of these results are doubtful; see the notes after them.", "values": {"electron_mass_mₑ": "over 50", "electron_masses_by_direction_mₑ": {"at 14° from the normal to the ab plane": "over 50", "across that direction": "over 50"}, "electron_density_of_states_mass_mₑ": 16, "effective_density_of_conduction_states_at_300_K_per_cm3": 1.6e+21, "conduction_bottom_at": "Γ", "distance_to_the_next_conduction_band_of_its_spin_eV": 0.0, "distance_to_the_conduction_bottom_of_the_other_spin_eV": 0.02, "hole_mass_mₑ": "over 50", "hole_masses_by_direction_mₑ": {"at 8° from c": "over 50", "along b": "over 50", "at 8° from the normal to the bc plane": "over 50"}, "hole_density_of_states_mass_mₑ": 28, "effective_density_of_valence_states_at_300_K_per_cm3": 3.7e+21, "valence_top_at": "Γ", "distance_to_the_next_valence_band_of_its_spin_eV": 0.0, "distance_to_the_valence_top_of_the_other_spin_eV": "over 3"}, "structure": {"cell": {"a": 6.901, "b": 7.035, "c": 11.936, "beta": 125.13}, "sites": [["Cs", "4e", 0.2366, 0.0397, 0.7487], ["Rb", "2a", 0, 0, 0], ["Ce", "2d", 0.5, 0, 0.5], ["F", "4e", 0.194, 0.1901, 0.4588], ["F", "4e", 0.2596, 0.7384, 0.4464], ["F", "4e", 0.3621, 0.0365, 0.274]], "relaxed_in": "r²SCAN+U (U = 1 eV on Ce)", "starting_structure": "a guess, made by putting other elements into another crystal's structure, and relaxing or resizing it with learned potentials"}, "ground_state": {"method": "r²SCAN+U", "program": "dft", "energy_above_hull_meV_per_atom": 5, "magnetic_order": "ferromagnetic", "kind_of_order_is_decided_in_this_method": false}, "notes_on_the_results": {"notes": ["Electrons, whose edge lies at Γ: 140 mₑ at 14° from the normal to the ab plane and 150 across that direction, with a harmonic mean of 150. Their density-of-states mass, that of one band with both spins which would hold as many carriers as all their valleys do, is 16.3 mₑ. At the edge's own wavevector, the next band of its spin lies 0.04 eV higher. Among the states within 0.1 eV of the edge, that vertical distance falls to zero. The other spin's edge lies about 0.02 eV higher.", "Holes, whose edge lies at Γ: 3800 mₑ at 8° from c, 11000 along b and 22000 at 8° from the normal to the bc plane, with a harmonic mean of 7500. Their density-of-states mass, that of one band with both spins which would hold as many carriers as all their valleys do, is 27.9 mₑ. Two bands of one spin meet at the edge, to within 5 meV. The other spin's edge lies about 4.67 eV lower.", "The conduction band may be cerium's 4f, which r²SCAN misplaces.", "The interpolation failed our checks on a uniform k-mesh of 120 points, so these masses are from one of 288, with any finer points near the band edges.", "The remaining notes are on the crystal's structure and ground state.", "Learned potentials relaxed some other structures of this formula and put them higher, and DFT didn't calculate them, so one may still be lower.", "The magnetic order is undecided, since the lowest states are too close to rank with confidence."], "on_the_method": {"known_error": "We have no test on magnets or on bands as narrow as its electrons' and holes', whose masses depend strongly on the functional and the U, and whose real carriers often hop as small polarons."}}, "run_times": {"this_property": ["r²SCAN+U single point with band energies, 12 runs (20 atoms, 96 k-points, spin-polarised): from 87 s (bands at 48 k-points) to 5.1 min (bands at 320 k-points) on 16 vCPUs, summing to 35 min.", "BoltzTraP2, band interpolation and Boltzmann transport (20 atoms, 10 bands, 246 irreducible k-points): 15 s on 4 vCPUs (Intel Xeon).", "BoltzTraP2, band interpolation and Boltzmann transport (20 atoms, 10 bands, 1,032 irreducible k-points): 46 s on 32 vCPUs (Intel Xeon).", "Together these used 9.7 vCPU-hours."]}}